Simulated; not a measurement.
{"formula": "Cr3Ni12Cu", "space_group": "P4/mmm", "property": "magnetic ground state among collinear orders", "method": {"name": "r²SCAN", "program": "dft", "known_error": "On metals of V to Ni other than oxides and halides in our tests, it told rightly whether a magnet has a net moment or is an antiferromagnet in 82 of 96, made strong magnets' net moments 14% too large on average, and gave moments to 13 of 22 that have no magnetic order. Its competing phases and elements may have used any of our builds. Put on one zero, their energies agreed within 0.13 meV per atom in nine of ten, but about one magnetic run in fifty ended in another state."}, "notes": ["The moments are spins alone, and a site's is that within a sphere whose radius is about 0.4 of its atom's shortest bond.", "A label such as Cr1 counts that element's sites, in the structure's order.", "The polarisation is averaged over about 0.1 eV.", "Moments that are too large can reverse the polarisation's sign, as they do in iron.", "r²SCAN puts the magnetic metals Cr, Fe and Co too low in energy beside many of their compounds, so one that has been made can seem unstable, most of all where that element is among its competing phases.", "In our tests r²SCAN made most magnetic metals' net moments too large, a few by over half. A weak moment can be several times too large, and even a large one may not be real."], "caution": "Some of these results are doubtful; see the notes after them.", "structure": {"cell": {"a": 3.518, "c": 14.101}, "sites": [["Cr", "1a", 0, 0, 0], ["Cr", "2g", 0, 0, 0.2517], ["Ni", "1c", 0.5, 0.5, 0], ["Ni", "1d", 0.5, 0.5, 0.5], ["Ni", "2h", 0.5, 0.5, 0.2513], ["Ni", "4i", 0, 0.5, 0.1261], ["Ni", "4i", 0, 0.5, 0.3764], ["Cu", "1b", 0, 0, 0.5]], "relaxed_in": "r²SCAN", "starting_structure": "a calculated one from the Alexandria database"}, "values": {"magnetic_order": "ferrimagnetic", "kind_of_order_is_decided_in_this_method": true, "net_moment_μB_per_formula_unit": 4.52, "magnetisation_T": 0.3, "site_moments_μB": {"Cr1": 2.63, "Cr2": 2.46, "Ni1": -0.15, "Ni2": -0.66, "Ni3": -0.14, "Ni4": -0.18, "Ni5": -0.5, "Cu": -0.03}, "spin_polarisation_at_fermi_level_percent": 82, "list_of_orders": [{"order": "parallel spins on Cr1 and Cr2 with Ni2 and Ni5 opposed", "energy_meV_per_magnetic_atom": -18.6}, {"order": "spins opposed in all of the Cr1–Cr1 pairs at 3.51 Å, all of the Cr1–Cr2 pairs at 3.54 Å and all of the Cr2–Cr2 pairs at 7.00 Å", "energy_meV_per_magnetic_atom": -10.5}, {"order": "spins opposed in none of the Cr1–Cr1 pairs at 3.51 Å, none of the Cr1–Cr2 pairs at 3.54 Å and all of the Cr2–Cr2 pairs at 7.00 Å", "energy_meV_per_magnetic_atom": -9.0}, {"order": "parallel spins", "energy_meV_per_magnetic_atom": 0}]}, "ground_state": {"method": "r²SCAN", "program": "dft", "energy_above_hull_meV_per_atom": 31}, "notes_on_the_results": {"notes": ["By their coarse meshes of k-points, the list's energies can be several meV off.", "Spins are parallel out to 3.55 Å, and opposed in all of the Cr2–Ni2 pairs at 4.30 Å and in none of the Cr1–Cr1 pairs at 4.98 Å. That leaves out the Ni atoms with smaller moments.", "This is the lowest state found from 15 collinear starts. The list's distances and energies, per magnetic atom, are from rougher runs with fewer k-points, on the structure relaxed from parallel spins. With the two compared states relaxed and with the full k-points, the best other state whose large spins aren't parallel lies 7.5 meV per magnetic atom higher. The list leaves out further states, from −7.2 up. The atoms that count as magnetic here are all of the Cr and 1/12 of the Ni."]}}